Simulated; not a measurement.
{"formula": "C16H16N2O4S", "space_group": "P2_1", "property": "electric field gradients and quadrupole couplings", "method": {"name": "r²SCAN+rVV10", "program": "dft", "known_error": "In our tests on 74 crystals, 83 quadrupole couplings of various elements lay typically 10% from the measured ones, and within 25% four times in five, though small ones can be far off."}, "notes": ["The gradients are for atoms at rest. Vzz is the tensor's principal value of largest size. A coupling is the size of eQVzz/h, for the isotope's tabulated quadrupole moment Q (Stone, IAEA, INDC(NDS)-0833, 2021). A site's number counts its element's sites in the structure's order.", "Our tests had no ²H, and no ¹⁴N in a molecule. Where water or a CH₃, NH₃ or NH₄ group turns, a measured coupling is an average, and can be far smaller.", "The remaining notes are on the crystal's structure and ground state.", "In a crystal of molecules, the gap in r²SCAN+rVV10 was typically 35 to 45% narrower than by G₀W₀ in our tests."], "caution": "Some of these results are doubtful; see the notes after them.", "values": {"sites": {"C1": {"Vzz_1e21_V_per_m2": 2.21, "asymmetry": 0.6}, "C2": {"Vzz_1e21_V_per_m2": 2.82, "asymmetry": 0.14}, "C3": {"Vzz_1e21_V_per_m2": 3.29, "asymmetry": 0.33}, "C4": {"Vzz_1e21_V_per_m2": 3.37, "asymmetry": 0.22}, "C5": {"Vzz_1e21_V_per_m2": -2.49, "asymmetry": 0.9}, "C6": {"Vzz_1e21_V_per_m2": 2.98, "asymmetry": 0.26}, "C7": {"Vzz_1e21_V_per_m2": 2.94, "asymmetry": 0.16}, "C8": {"Vzz_1e21_V_per_m2": -3.07, "asymmetry": 0.69}, "C9": {"Vzz_1e21_V_per_m2": 3.05, "asymmetry": 0.34}, "C10": {"Vzz_1e21_V_per_m2": 2.63, "asymmetry": 0.48}, "C11": {"Vzz_1e21_V_per_m2": 3.0, "asymmetry": 0.3}, "C12": {"Vzz_1e21_V_per_m2": 3.54, "asymmetry": 0.32}, "C13": {"Vzz_1e21_V_per_m2": 2.92, "asymmetry": 0.11}, "C14": {"Vzz_1e21_V_per_m2": 0.86, "asymmetry": 0.08}, "C15": {"Vzz_1e21_V_per_m2": 2.89, "asymmetry": 0.1}, "C16": {"Vzz_1e21_V_per_m2": 3.1, "asymmetry": 0.09}, "H1": {"Vzz_1e21_V_per_m2": 2.89, "asymmetry": 0.06, "isotope": "2H", "quadrupole_coupling_size_MHz": 0.2, "highest_NQR_line_MHz": 0.153}, "H2": {"Vzz_1e21_V_per_m2": 2.7, "asymmetry": 0.03, "isotope": "2H", "quadrupole_coupling_size_MHz": 0.187, "highest_NQR_line_MHz": 0.142}, "H3": {"Vzz_1e21_V_per_m2": 2.67, "asymmetry": 0.05, "isotope": "2H", "quadrupole_coupling_size_MHz": 0.185, "highest_NQR_line_MHz": 0.141}, "H4": {"Vzz_1e21_V_per_m2": 2.84, "asymmetry": 0.07, "isotope": "2H", "quadrupole_coupling_size_MHz": 0.196, "highest_NQR_line_MHz": 0.151}, "H5": {"Vzz_1e21_V_per_m2": 2.87, "asymmetry": 0.03, "isotope": "2H", "quadrupole_coupling_size_MHz": 0.199, "highest_NQR_line_MHz": 0.151}, "H6": {"Vzz_1e21_V_per_m2": 2.49, "asymmetry": 0.07, "isotope": "2H", "quadrupole_coupling_size_MHz": 0.172, "highest_NQR_line_MHz": 0.132}, "H7": {"Vzz_1e21_V_per_m2": 2.75, "asymmetry": 0.07, "isotope": "2H", "quadrupole_coupling_size_MHz": 0.19, "highest_NQR_line_MHz": 0.146}, "H8": {"Vzz_1e21_V_per_m2": 2.83, "asymmetry": 0.03, "isotope": "2H", "quadrupole_coupling_size_MHz": 0.196, "highest_NQR_line_MHz": 0.148}, "H9": {"Vzz_1e21_V_per_m2": 3.31, "asymmetry": 0.19, "isotope": "2H", "quadrupole_coupling_size_MHz": 0.229, "highest_NQR_line_MHz": 0.183}, "H10": {"Vzz_1e21_V_per_m2": 2.86, "asymmetry": 0.02, "isotope": "2H", "quadrupole_coupling_size_MHz": 0.198, "highest_NQR_line_MHz": 0.149}, "H11": {"Vzz_1e21_V_per_m2": 2.85, "asymmetry": 0.04, "isotope": "2H", "quadrupole_coupling_size_MHz": 0.197, "highest_NQR_line_MHz": 0.15}, "H12": {"Vzz_1e21_V_per_m2": 2.78, "asymmetry": 0.03, "isotope": "2H", "quadrupole_coupling_size_MHz": 0.192, "highest_NQR_line_MHz": 0.146}, "H13": {"Vzz_1e21_V_per_m2": 2.79, "asymmetry": 0.07, "isotope": "2H", "quadrupole_coupling_size_MHz": 0.193, "highest_NQR_line_MHz": 0.148}, "H14": {"Vzz_1e21_V_per_m2": 2.89, "asymmetry": 0.06, "isotope": "2H", "quadrupole_coupling_size_MHz": 0.2, "highest_NQR_line_MHz": 0.153}, "H15": {"Vzz_1e21_V_per_m2": 2.8, "asymmetry": 0.07, "isotope": "2H", "quadrupole_coupling_size_MHz": 0.194, "highest_NQR_line_MHz": 0.149}, "H16": {"Vzz_1e21_V_per_m2": 2.76, "asymmetry": 0.04, "isotope": "2H", "quadrupole_coupling_size_MHz": 0.191, "highest_NQR_line_MHz": 0.145}, "O1": {"Vzz_1e21_V_per_m2": -22.0, "asymmetry": 0.69, "isotope": "17O", "quadrupole_coupling_size_MHz": 13.6, "highest_NQR_line_MHz": 3.8}, "O2": {"Vzz_1e21_V_per_m2": -14.6, "asymmetry": 0.34, "isotope": "17O", "quadrupole_coupling_size_MHz": 9.02, "highest_NQR_line_MHz": 2.65}, "O3": {"Vzz_1e21_V_per_m2": -22.3, "asymmetry": 0.66, "isotope": "17O", "quadrupole_coupling_size_MHz": 13.8, "highest_NQR_line_MHz": 3.86}, "O4": {"Vzz_1e21_V_per_m2": 16.1, "asymmetry": 0.24, "isotope": "17O", "quadrupole_coupling_size_MHz": 9.97, "highest_NQR_line_MHz": 2.96}, "N1": {"Vzz_1e21_V_per_m2": -7.33, "asymmetry": 0.18, "Vzz_axis": "at 89° to the line to its nearest atom, an H", "isotope": "14N", "quadrupole_coupling_size_MHz": 3.62, "highest_NQR_line_MHz": 2.88}, "N2": {"Vzz_1e21_V_per_m2": -2.53, "asymmetry": 0.1, "Vzz_axis": "at 61° to its shortest bond (to O)", "isotope": "14N", "quadrupole_coupling_size_MHz": 1.25, "highest_NQR_line_MHz": 0.97}, "S": {"Vzz_1e21_V_per_m2": -18.4, "asymmetry": 0.2, "isotope": "33S", "quadrupole_coupling_size_MHz": 30.9, "highest_NQR_line_MHz": 15.5}}}, "structure": {"cell": {"a": 5.33, "b": 7.894, "c": 17.367, "beta": 95.68}, "sites": [["C", "2a", 0.0049, 0, 0.2418], ["C", "2a", 0.0432, 0.5021, 0.4654], ["C", "2a", 0.0443, 0.325, 0.7275], ["C", "2a", 0.0951, 0.0459, 0.8718], ["C", "2a", 0.0996, 0.7425, 0.8649], ["C", "2a", 0.1022, 0.2304, 0.0902], ["C", "2a", 0.101, 0.5043, 0.5453], ["C", "2a", 0.1131, 0.5325, 0.0865], ["C", "2a", 0.15, 0.5668, 0.3302], ["C", "2a", 0.2029, 0.5795, 0.4172], ["C", "2a", 0.2027, 0.898, 0.8474], ["C", "2a", 0.21, 0.3776, 0.0654], ["C", "2a", 0.3183, 0.5849, 0.5779], ["C", "2a", 0.3325, 0.4447, 0.2969], ["C", "2a", 0.4199, 0.661, 0.45], ["C", "2a", 0.4766, 0.664, 0.5297], ["H", "2a", 0.0256, 0.9415, 0.4186], ["H", "2a", -0.0069, 0.0942, 0.2877], ["H", "2a", 0.0433, 0.0227, 0.6837], ["H", "2a", 0.1266, 0.9385, 0.5592], ["H", "2a", 0.1694, 0.1686, 0.8584], ["H", "2a", 0.1866, 0.0126, 0.2183], ["H", "2a", 0.1775, 0.1082, 0.0757], ["H", "2a", 0.2871, 0.4297, 0.2347], ["H", "2a", 0.336, 0.7797, 0.2847], ["H", "2a", 0.3226, 0.3203, 0.3236], ["H", "2a", 0.3632, 0.9012, 0.8139], ["H", "2a", 0.3686, 0.373, 0.0312], ["H", "2a", 0.3657, 0.5852, 0.6402], ["H", "2a", 0.3531, 0.2275, 0.4463], ["H", "2a", 0.4528, 0.2214, 0.5867], ["H", "2a", 0.5256, 0.4911, 0.3082], ["O", "2a", 0.1756, 0.8214, 0.0929], ["O", "2a", 0.261, 0.2743, 0.7218], ["O", "2a", 0.4153, 0.6729, 0.0251], ["O", "2a", 0.4628, 0.6186, 0.7897], ["N", "2a", 0.1631, 0.7324, 0.2927], ["N", "2a", 0.2425, 0.6861, 0.0665], ["S", "2a", 0.2506, 0.5555, 0.8318]], "relaxed_in": "r²SCAN+rVV10", "starting_structure": "a measured one from the Crystallography Open Database"}, "ground_state": {"method": "r²SCAN+rVV10", "program": "dft", "energy_above_hull_meV_per_atom": 293, "magnetic_order": "none"}, "notes_on_the_results": {"notes": ["By Löwdin's projections, N1's p orbital along the axis of Vzz holds 1.60 electrons, and the two across it 1.24 each on average; N2's p orbital along the axis of Vzz holds 1.13 electrons, and the two across it 1.06 each on average. These counts move charge from anions to cations, so they compare only between sites with like neighbours, and to about 0.03 electron. In our tests such counts followed large changes of a gradient, but not always those of about 10%.", "Where the asymmetry is near 1, Vzz's sign and axis say little."]}, "run_times": {"this_property": ["r²SCAN+rVV10 single point with electric field gradients (78 atoms, 56 k-points): 45 s on 16 vCPUs (Intel Xeon).", "r²SCAN+rVV10 single point (78 atoms, 56 k-points): 67 s on 16 vCPUs (Intel Xeon).", "Together these used 30 vCPU-minutes."]}}